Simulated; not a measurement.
{"formula": "NbW8", "space_group": "I4/mmm", "property": "orbital make-up of the electronic states", "method": {"name": "r²SCAN, with Löwdin's projections of the states", "program": "our DFT code", "known_error": "In our tests on 61 crystals, our DFT code and VASP agreed within 0.05 eV on a centre and 1 point on a share nine times in ten, but another choice of orbitals often changes a share by 10 to 60% of itself, and typically moves a centre by 0.1 eV, or by 0.3 for an early metal's d and 0.7 for a metal's p."}, "notes": ["Our DFT code projects the states on free atoms' orbitals, made orthogonal by Löwdin's method, and our own script averages over energy, so counts and shares are approximate.", "A shell's centre is the mean energy of the middle 80% of its filled states, over all its element's atoms, and its marks are the means around their 10% and 90% points. Its count includes its share of the bonds, so a formally empty shell has one too.", "Energies are from the Fermi level, and states are counted down to −17 eV. A shell may have gaps between its marks, so its centre is a mean and needn't be a level. Weight in a distant band can pull a mark far out, and the centre too.", "Densities of states are of both spins, and are converged to about 5%, except beside narrow peaks and in dips. Those at the Fermi level are averaged over about 0.1 eV, so beside a steep edge they take in its tail.", "The rest of the states lies in shells that aren't named, such as most elements' outer s, or in no orbital, as between the atoms. Most metals' empty p shells aren't projected on, so their neighbours' counts and shares take in part of that weight.", "These states are calculated without spin–orbit coupling, which would split W 5d."], "structure": {"cell": {"a": 9.547, "c": 3.181}, "sites": [["Nb", "2a", 0, 0, 0], ["W", "8h", 0.3314, 0.3314, 0], ["W", "8i", 0.3342, 0, 0]], "relaxed_in": "r²SCAN", "starting_structure": "a calculated one from the Open Quantum Materials Database"}, "values": {"filled_shells": {"Nb 4d": {"electrons_per_atom": 4.3, "centre_eV": -2.69, "lower_mark_eV": -5.1, "upper_mark_eV": -1.0}, "W 5d": {"electrons_per_atom": 4.9, "centre_eV": -3.02, "lower_mark_eV": -5.2, "upper_mark_eV": -1.2}}, "states_at_the_fermi_level_per_eV_per_atom": 0.35, "mean_states_per_eV_per_atom_in_ranges_from_the_fermi_level": {"−1.5 to 0 eV": 0.59, "−0.3 to 0 eV": 0.37, "0 to 0.3 eV": 0.37, "0 to 1.5 eV": 0.58}, "shares_at_the_fermi_level_percent": {"W 5d": 72, "Nb 4d": 10, "the rest": 18}, "states_at_the_fermi_level_per_eV_per_atom_of_its_element": {"Nb 4d": 0.31, "W 5d": 0.28}}, "ground_state": {"method": "r²SCAN", "program": "our DFT code", "energy_above_hull_meV_per_atom": 4, "magnetic_order": "none"}, "notes_on_the_results": {"notes": ["Within 1.5 eV of the Fermi level the density of states, per eV and atom and averaged over about 0.1 eV, is highest (1.25) at the lower end of that range. Within 1.5 eV of the Fermi level it is lowest (0.32) at −0.45 eV."]}, "run_times": {"this_property": ["Our DFT code, r²SCAN single point with density of states (9 atoms, 12×12×12 k-mesh, 22×22×22 k-mesh for the density of states): 36 s on 16 vCPUs (AMD EPYC)."]}}